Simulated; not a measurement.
{"formula": "TiPd3Zn", "space_group": "C2/c", "property": "electric field gradients and quadrupole couplings", "method": {"name": "r²SCAN", "program": "our DFT code", "known_error": "In our tests on 74 crystals, 83 quadrupole couplings of various elements lay typically 10% from the measured ones, and within 25% four times in five, though small ones can be far off."}, "notes": ["The gradients are for atoms at rest. Vzz is the tensor's principal value of largest size. A coupling is the size of eQVzz/h, for the isotope's tabulated quadrupole moment Q (Stone, IAEA, INDC(NDS)-0833, 2021). A site's number counts its element's sites in the structure's order."], "caution": "Some of these results are doubtful; see the notes after them.", "values": {"sites": {"Ti": {"Vzz_1e21_V_per_m2": 1.2, "asymmetry": 0.97, "isotope": "49Ti", "quadrupole_coupling_size_MHz": 7.15, "highest_NQR_line_MHz": 1.38}, "Pd1": {"Vzz_1e21_V_per_m2": 7.14, "asymmetry": 0.33, "isotope": "105Pd", "quadrupole_coupling_size_MHz": 114, "highest_NQR_line_MHz": 33.5}, "Pd2": {"Vzz_1e21_V_per_m2": -4.33, "asymmetry": 0.88, "isotope": "105Pd", "quadrupole_coupling_size_MHz": 69.1, "highest_NQR_line_MHz": 18.6}, "Pd3": {"Vzz_1e21_V_per_m2": 7.38, "asymmetry": 0.1, "isotope": "105Pd", "quadrupole_coupling_size_MHz": 118, "highest_NQR_line_MHz": 35.3}, "Zn": {"Vzz_1e21_V_per_m2": -2.32, "asymmetry": 0.63, "Vzz_axis": "at 45° to its shortest bond (to Pd)", "isotope": "67Zn", "quadrupole_coupling_size_MHz": 6.85, "highest_NQR_line_MHz": 1.93}}}, "structure": {"cell": {"a": 4.577, "b": 14.386, "c": 4.569, "beta": 103.05}, "sites": [["Ti", "4e", 0, 0.1461, 0.25], ["Pd", "4e", 0, 0.5565, 0.25], ["Pd", "4e", 0, 0.7494, 0.25], ["Pd", "4e", 0, 0.9435, 0.25], ["Zn", "4e", 0, 0.354, 0.25]], "relaxed_in": "r²SCAN", "starting_structure": "a calculated one from the Alexandria database"}, "ground_state": {"method": "r²SCAN", "program": "our DFT code", "energy_above_hull_meV_per_atom": 47, "magnetic_order": "none"}, "notes_on_the_results": {"notes": ["The gradient at Pd1, Pd2 and Pd3 is what is left of large parts that cancel. In our repeats of gradients over 0.3 × 10²¹ V/m² that passed our other checks, our DFT code's and VASP's sizes differed by over a quarter at 3 of 36 sites of Pd and 12 of 55 of Pt.", "At Ti, Pd1, Pd2 and Pd3, a coarser mesh of k-points may change the gradient by up to a quarter, or by 0.04 × 10²¹ V/m² where it is small.", "Where the asymmetry is near 1, Vzz's sign and axis say little."]}, "run_times": {"this_property": ["Our DFT code, r²SCAN single point with electric field gradients, 2 runs (10 atoms): 43 s (1,440 k-points) and 73 s (2,700 k-points) on 16 vCPUs (Intel Xeon)."]}}